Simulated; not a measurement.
{"formula": "CsTl3Se2", "space_group": "C2/m", "property": "Bader charges", "method": {"name": "r²SCAN+rVV10, with Bader's analysis of the density", "program": "our DFT code", "known_error": "In our tests on over 100 crystals, our DFT code's and VASP's mean charges of an element differed by 0.01 e in the median, and by about 0.3 e at most, in perchlorates, where our DFT code's match a calculation with all the electrons."}, "notes": ["Sites are numbered by element in the order of the structure's list, and are given only where an element's atoms differ by 0.05 e or more.", "A Bader charge is not an oxidation state: in a salt it's usually smaller, and in an alloy it also counts how the atoms share the space.", "Our own script averages the atoms' charges, and gives any maximum of the density on a bond between two like atoms of a non-metal or metalloid to those atoms.", "The values leave out spin–orbit coupling.", "The remaining notes are on the crystal's structure and ground state.", "Without spin–orbit coupling, a narrow gap in r²SCAN+rVV10 of a compound of Sb, Te, Hg or Tl can be too wide as well as too narrow."], "values": {"mean_charges_e": {"Cs": 0.77, "Tl": 0.39, "Se": -0.96}, "charges_of_unlike_sites_e": {"Se1": -0.93, "Se2": -0.99}, "mean_basin_volumes_Å3": {"Cs": 38.0, "Tl": 33.0, "Se": 35.8}}, "structure": {"cell": {"a": 19.009, "b": 4.328, "c": 10.511, "beta": 105.28}, "sites": [["Cs", "4i", 0.0964, 0, 0.1481], ["Tl", "4i", 0.0607, 0, 0.658], ["Tl", "4i", 0.2863, 0, 0.1165], ["Tl", "4i", 0.3409, 0, 0.5024], ["Se", "4i", 0.2368, 0, 0.6826], ["Se", "4i", 0.4391, 0, 0.1483]], "relaxed_in": "r²SCAN+rVV10", "starting_structure": "a calculated one from the Alexandria database"}, "ground_state": {"method": "r²SCAN+rVV10", "program": "our DFT code", "energy_above_hull_meV_per_atom": 13, "magnetic_order": "none"}, "run_times": {"this_property": ["Our DFT code, r²SCAN+rVV10 single point with Bader charges (12 atoms, 108 k-points): 22 s on 16 vCPUs (Intel Xeon)."]}}